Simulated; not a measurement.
{"formula": "NiRh", "space_group": "C2/m", "property": "electric field gradients and quadrupole couplings", "method": {"name": "r²SCAN", "program": "our DFT code", "known_error": "In our tests on 74 crystals, none a known magnet or with a U, 83 quadrupole couplings lay typically 10% from the measured ones, but small ones can be far off, and in four salts with nearly degenerate d orbitals Fe's Mössbauer splittings were mostly 1.6 to 3 times too large."}, "notes": ["The gradients are for atoms at rest. Vzz is the tensor's principal value of largest size. A coupling is the size of eQVzz/h, for the isotope's tabulated quadrupole moment Q (Stone, IAEA, INDC(NDS)-0833, 2021).", "The gradient at Ni is less sure than the known error says. In our repeats of gradients over 0.3 × 10²¹ V/m² that passed our other checks, our DFT code's and VASP's sizes differed by over a quarter at 17 of 48 sites of Ni and 12 of 44 of Ir, against 4% of all others.", "The gradients are those of the magnetic state, whose order, uneven filling of the orbitals or slight distortion can give a site a gradient or an asymmetry that the structure's symmetry forbids. Where it makes a site's atoms differ, the largest is given. An NQR line leaves out the hyperfine field of that order, which would split it.", "The remaining notes are on the crystal's structure and ground state.", "r²SCAN can give a metal moments that are too large, or that the real one lacks, and can choose the wrong order."], "caution": "Some of these results are doubtful; see the notes after them.", "structure": {"cell": {"a": 8.644, "b": 2.622, "c": 4.457, "beta": 100.55}, "sites": [["Ni", "4i", 0.1275, 0, 0.3781], ["Rh", "4i", 0.377, 0, 0.1339]], "relaxed_in": "r²SCAN", "starting_structure": "a calculated one from the Alexandria database"}, "values": {"sites": {"Ni": {"Vzz_1e21_V_per_m2": -1.49, "asymmetry": 0.15, "Vzz_axis": "at 57° to its shortest bond (to Rh)", "isotope": "61Ni", "quadrupole_coupling_size_MHz": 5.85, "highest_NQR_line_MHz": 2.94}, "Rh": {"Vzz_1e21_V_per_m2": -0.94, "asymmetry": 0.52}}}, "ground_state": {"method": "r²SCAN", "program": "our DFT code", "energy_above_hull_meV_per_atom": 33, "magnetic_order": "ferromagnetic"}, "notes_on_the_results": {"notes": ["By Löwdin's projections, Ni's d orbitals hold 8.71 electrons, and dxy + dx²−y² − (dxz + dyz)/2 − dz² is −0.04, with z along the axis of Vzz. These counts move charge from anions to cations, so they compare only between sites with like neighbours, and to about 0.03 electron. A positive imbalance makes Vzz more positive, but uneven p orbitals, which aren't counted, often outweigh it.", "At Rh, a coarser mesh of k-points may change the gradient by up to a quarter, or by 0.04 × 10²¹ V/m² where it is small.", "The remaining notes are on the crystal's structure and ground state.", "The ground state leaves out spin–orbit coupling, which is strong on Rh, and can change or remove the moments, and with them the order and any gap."]}, "run_times": {"this_property": ["Our DFT code, r²SCAN single point with electric field gradients, 2 runs (4 atoms, spin-polarised): 3.5 min (8,192 k-points) and 5.9 min (21,296 k-points) on 16 vCPUs (Intel Xeon).", "Our DFT code, r²SCAN single point (4 atoms, 4,320 k-points, spin-polarised): 98 s on 16 vCPUs (Intel Xeon).", "Together these used 3.0 vCPU-hours."]}}